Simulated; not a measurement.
{"formula": "Sr2CuTaO6", "space_group": "C2/m", "property": "Bader charges", "method": {"name": "r²SCAN, with Bader's analysis of the density", "program": "our DFT code", "known_error": "In our tests on over 100 crystals, our DFT code's and VASP's mean charges of an element differed by 0.01 e in the median, and by about 0.3 e at most, in perchlorates, where our DFT code's match a calculation with all the electrons."}, "notes": ["Sites are numbered by element in the order of the structure's list, and are given only where an element's atoms differ by 0.05 e or more.", "A Bader charge is not an oxidation state: in a salt it's usually smaller, and in an alloy it also counts how the atoms share the space.", "Our own script averages the atoms' charges, and gives any maximum of the density on a bond between two like atoms of a non-metal or metalloid to those atoms.", "The values leave out spin–orbit coupling.", "The remaining notes are on the crystal's structure and ground state.", "In our tests on oxides and fluorides of Cu or Ag that is beyond divalent, the gap in r²SCAN was typically 45 to 65% narrower than HSE06's, which may itself be too wide."], "values": {"mean_charges_e": {"Sr": 1.63, "Cu": 1.36, "Ta": 2.95, "O": -1.26}, "charges_of_unlike_sites_e": {"O1": -1.35, "O2": -1.22}, "mean_basin_volumes_Å3": {"Sr": 16.0, "Cu": 8.6, "Ta": 8.9, "O": 13.0}}, "structure": {"cell": {"a": 10.465, "b": 5.33, "c": 5.331, "beta": 120.96}, "sites": [["Sr", "4i", 0.2502, 0, 0.7323], ["Cu", "2a", 0, 0, 0], ["Ta", "2d", 0, 0.5, 0.5], ["O", "4i", 0.2856, 0, 0.2241], ["O", "8j", 0.0386, 0.2404, 0.2777]], "relaxed_in": "r²SCAN", "starting_structure": "a calculated one from the Alexandria database"}, "ground_state": {"method": "r²SCAN", "program": "our DFT code", "energy_above_hull_meV_per_atom": 63, "magnetic_order": "none"}, "run_times": {"this_property": ["Our DFT code, r²SCAN single point with Bader charges (10 atoms, 300 k-points): 15 s on 4 vCPUs (AMD EPYC)."]}}